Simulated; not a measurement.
{"formula": "Li2MnFe(BO3)2", "space_group": "Cc", "property": "band gap", "method": {"name": "HSE06, without phonons or spin–orbit coupling", "program": "dft", "known_error": "In our tests on 44 magnetic insulators of 3d metals, HSE06 missed the measured gap, mostly an edge of absorption, by 0.7 eV on average, and was usually too wide."}, "notes": ["Whether the gap is direct is judged in the zone of the magnetic cell, which is twice as large as the crystal's primitive cell and folds its bands.", "Excitations within a partly filled d shell can absorb light far below this gap.", "The remaining notes are on the crystal's structure and ground state.", "r²SCAN+U can choose the wrong magnetic order, or give one to a crystal that really has none."], "caution": "The crystal's structure or ground state is in some doubt; see the notes after the results.", "values": {"band_gap_eV": 3.83, "gap_type": "direct", "least_direct_gap_eV": 3.83, "sizes_of_the_largest_moments_within_atomic_spheres_μB": {"Mn": 4.13, "Fe": 3.37}}, "structure": {"cell": {"a": 5.184, "b": 8.931, "c": 10.244, "beta": 91.25}, "sites": [["Li", "4a", 0, 0.0049, 0], ["Li", "4a", 0.1759, 0.4888, 0.2472], ["Mn", "4a", 0.0037, 0.333, 0.5296], ["Fe", "4a", 0.1808, 0.1564, 0.2819], ["B", "4a", 0.0074, 0.3314, 0.0396], ["B", "4a", 0.1717, 0.1693, 0.7881], ["O", "4a", 0.0207, 0.0432, 0.8032], ["O", "4a", 0.0594, 0.3029, 0.7496], ["O", "4a", 0.1111, 0.1917, 0.0694], ["O", "4a", 0.1592, 0.4564, 0.0543], ["O", "4a", 0.2533, 0.1564, 0.4971], ["O", "4a", 0.4343, 0.1616, 0.815]], "relaxed_in": "r²SCAN+U (U = 1.7 eV on Mn and 2.5 eV on Fe)", "starting_structure": "a calculated one from the Materials Project"}, "ground_state": {"method": "r²SCAN+U", "program": "dft", "energy_above_hull_meV_per_atom": 2, "band_gap_eV": 3.22, "magnetic_order": "antiferromagnetic"}, "notes_on_the_results": {"notes": ["The remaining notes are on the crystal's structure and ground state.", "The lowest calculated mixture of competing phases rests on the fitted energy of Fe, with which that metal's compounds are usually off by 0.1 eV for each of its atoms, and seldom by over 0.3. Alloys and other metal-rich compounds of Fe are left out in r²SCAN+U, and one of them might lower the mixture."]}, "run_times": {"this_property": ["HSE06 single point with band energies (48 atoms, 18 k-points, bands at 7 k-points, spin-polarised): 4.1 min on 16 vCPUs (Intel Xeon)."]}}